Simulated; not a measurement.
{"formula": "Na2CrSb2S6", "space_group": "C2/m", "property": "magnetic ground state among collinear orders", "method": {"name": "r²SCAN", "program": "dft", "known_error": "On metals of V to Ni other than oxides and halides in our tests, it told rightly whether a magnet has a net moment or is an antiferromagnet in 82 of 96, made strong magnets' net moments 14% too large on average, and gave moments to 13 of 22 that have no magnetic order. Its competing phases and elements may have used any of our builds. Put on one zero, their energies agreed within 0.13 meV per atom in nine of ten, but about one magnetic run in fifty ended in another state."}, "notes": ["The moments are spins alone, and a site's is that within a sphere whose radius is about 0.4 of its atom's shortest bond.", "A label such as S1 counts that element's sites, in the structure's order.", "The values with spin–orbit coupling rest on a further run, with no atom moved and the spins started along c. All the others leave it out.", "The polarisation is averaged over about 0.1 eV.", "Moments that are too large can reverse the polarisation's sign, as they do in iron.", "In our tests r²SCAN made most magnetic metals' net moments too large, a few by over half. A weak moment can be several times too large, and even a large one may not be real.", "Without a U, r²SCAN can turn an insulating sulfide or selenide with moments into a metal, as r²SCAN did GaV₄S₈ in our tests, though most such metals had no gap in HSE06 either."], "caution": "Some of these results are doubtful; see the notes after them.", "values": {"magnetic_order": "ferromagnetic", "kind_of_order_is_decided_in_this_method": false, "net_moment_μB_per_formula_unit": 2.2, "magnetisation_T": 0.1, "site_moments_μB": {"Cr": 2.65, "Sb": -0.03, "S1": -0.1, "S2": -0.08}, "spin_polarisation_at_fermi_level_percent": 47, "with_spin_orbit": {"sizes_of_spin_moments_μB": {"Cr": 2.65}, "net_spin_moment_μB_per_formula_unit": 2.4}, "without_it_on_the_same_k_points": {"sizes_of_spin_moments_μB": {"Cr": 2.65}, "net_spin_moment_μB_per_formula_unit": 2.4}, "list_of_orders": [{"order": "parallel spins", "energy_meV_per_magnetic_atom": 0}, {"order": "spins opposed in none of the Cr–Cr pairs at 6.45 Å, none at 6.62 Å and all at 7.11 Å", "energy_meV_per_magnetic_atom": 3.8}, {"order": "spins opposed in all of the Cr–Cr pairs at 6.45 Å, none at 6.62 Å and all at 7.11 Å", "energy_meV_per_magnetic_atom": 32}, {"order": "spins opposed in half of the Cr–Cr pairs at 6.45 Å, none at 6.62 Å and all at 7.11 Å", "energy_meV_per_magnetic_atom": 37}]}, "structure": {"cell": {"a": 6.62, "b": 11.078, "c": 7.107, "beta": 108.76}, "sites": [["Na", "4g", 0, 0.1754, 0], ["Cr", "2c", 0, 0, 0.5], ["Sb", "4h", 0, 0.3325, 0.5], ["S", "4i", 0.2191, 0, 0.286], ["S", "8j", 0.2255, 0.1546, 0.7126]], "relaxed_in": "r²SCAN", "starting_structure": "a calculated one from the Alexandria database"}, "ground_state": {"method": "r²SCAN", "program": "dft", "energy_above_hull_meV_per_atom": 58}, "notes_on_the_results": {"notes": ["By their coarse meshes of k-points, the list's energies can be several meV off.", "The magnetic order is undecided, since the lowest states are too close to rank with confidence. One of them has opposed spins and no net moment, and the values are for another.", "This is the lowest state found from eight collinear starts. The list's distances and energies, per Cr, are from rougher runs with fewer k-points, on the structure relaxed from parallel spins. With the full k-points, and relaxed only where that promised a gain, the best other state lies 2.0 meV per Cr higher. The list leaves out further states, from +40 up.", "The ground state's Fermi level lies about 0.5 eV below a gap of about 0.6 eV, with 1 hole between them for every 11 atoms. It isn't a half-metal: the minority spin has a gap of 1.37 eV, but the Fermi level lies 0.25 eV below it."]}}